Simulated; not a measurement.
{"formula": "CaYCuSi3", "space_group": "Fmmm", "property": "plasma frequency and Fermi velocity", "method": {"name": "r²SCAN", "program": "The DFT code and BoltzTraP2 26.3.1", "known_error": "In our tests on 28 metals, its plasma frequencies missed the measured ones by 13% in the median and were mostly too high, most of all in the magnets Fe and FeSn, at 1.7 and 2.6 times the measured."}, "notes": ["BoltzTraP2 interpolated the bands from 450 irreducible k-points. The sums over the Fermi surface are at 300 K, without spin–orbit coupling. The plasma frequency is Drude's, unscreened. All electrons are taken to have one mean free path λ, which isn't calculated. Correlations that make electrons heavier are left out."], "values": {"plasma_frequency_eV": 3.48, "rms_fermi_velocity_1e5_m_per_s": 4.82, "resistivity_times_mean_free_path_1e-16_ohm_m2": 20.9, "lowest_plasma_frequency_eV": 2.61, "highest_plasma_frequency_eV": 3.93, "resistivity_times_mean_free_path_along_best_axis_1e-16_ohm_m2": 16.2, "resistivity_times_mean_free_path_along_worst_axis_1e-16_ohm_m2": 35.8}, "structure": {"cell": {"a": 7.98, "b": 8.337, "c": 13.916}, "sites": [["Ca", "8f", 0.25, 0.25, 0.25], ["Y", "8h", 0, 0.2429, 0], ["Cu", "8i", 0, 0, 0.3331], ["Si", "8i", 0, 0, 0.1673], ["Si", "16n", 0.2438, 0, 0.4164]], "relaxed_in": "r²SCAN", "starting_structure": "a calculated one from the Open Quantum Materials Database"}, "ground_state": {"method": "r²SCAN", "program": "dft", "energy_above_hull_meV_per_atom": 18, "magnetic_order": "none"}, "notes_on_the_results": {"notes": ["The plasma frequency is 3.93 eV along a, 3.76 along c and 2.61 along b, with a root mean square of 3.48. On their own k-mesh, these sums have 0.39 states per eV and atom at the Fermi level.", "The resistivity times λ is 16.2 × 10⁻¹⁶ Ω m² along a, 18.5 along c and 35.8 along b, with a harmonic mean of 20.9."]}, "run_times": {"this_property": ["r²SCAN single point with band energies, 5 runs (12 atoms, 180 k-points): from 9 s (bands at 71 k-points) to 26 s (bands at 450 k-points) on 16 vCPUs (AMD EPYC), summing to 85 s.", "BoltzTraP2, band interpolation and Boltzmann transport, 3 runs (12 atoms, 4 bands): from 5 s (71 irreducible k-points) to 6 s (450 irreducible k-points) on 4 vCPUs (AMD EPYC), summing to 16 s.", "Together these used 24 vCPU-minutes."]}}